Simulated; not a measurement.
{"formula": "BaSn2O2(OH)2", "space_group": "P2_1/m", "property": "point defect", "of": {"defect": "F on O's site", "site": ["O", "4f", 0.1466, 0.5013, 0.7247]}, "method": {"name": "r²SCAN+rVV10 supercell at one k-point, searched from several starting structures in PBEsol, relaxed in VASP, given its energies by single points in our DFT code, corrected for its size, and set against HSE06's band edges", "program": "VASP 6.6.1 for the supercells' structures, with our DFT code for their energies, our DFT code for the band edges and the permittivity, and pydefect 0.10.1 for the correction", "known_error": "Twenty donors' levels were 0.15 eV from measured ones on average, but the seven deeper than 0.1 eV were 0.4 off and the worst 1.4; formation energies were 0.5 eV off for Schottky and Frenkel pairs, nearly all in halides, and a like calculation of neutral oxygen vacancies was 0.8 eV off. All those tests but the oxygen vacancies' had VASP's energies for the supercells, and not our DFT code's. The cells weren't relaxed again in our DFT code, which would usually change the energies only slightly."}, "notes": ["Charges from +3 to −1 were calculated, in a supercell of 72 atoms whose images lie 10.3 Å apart. There, at one mean-value k-point, away from Γ, VASP relaxed 19 defect structures with PBEsol, and then, with r²SCAN+rVV10, the best at each charge that the defect held. A relaxation stops, often at its first step in the second functional, once it is predicted to gain under 4 meV more in the first or 8 meV in the second, and that gain is counted. One that runs out of steps may have up to 50 meV left. The size correction (after Kumagai and Oba) uses a static permittivity of 7.1 to 15.0 by axis. Of three sites it is on the one that is lowest at a charge of +1, by 0.11 and 1.15 eV in PBEsol. Its other charges were started only there, and on another site its levels may differ. Of the four sites that O has, only three were calculated.", "The remaining notes are on the crystal's structure and ground state.", "The gap in r²SCAN+rVV10 is typically 20 to 30% too narrow, by our tests."], "caution": "Some of these results are doubtful; see the notes after them.", "values": {"host_band_gap_eV": 2.65, "stable_charges": null, "transition_levels": [{"charges": "+1/0", "above_valence_band_eV": null, "below_conduction_band_eV": null}], "formation_energy_with_fermi_level_at_valence_band_top_eV": {"+1": -0.47, "0": null}, "formation_energy_with_fermi_level_in_mid_gap_eV": 0.85, "growth_for_these_energies": {"chemical_potentials_from_elements_at_0_K_eV": {"F": -4.33, "O": -2.93}, "in_equilibrium_with": ["the phases into which the crystal would decompose, in its place", "elemental Sn", "solid BaSnO₃", "solid BaSn(OH)₆ from the Materials Project", "solid BaF₂ from the Materials Project", "solid SnO₂ from the Materials Project"]}}, "structure": {"cell": {"a": 7.181, "b": 5.731, "c": 7.514, "beta": 108.46}, "sites": [["Ba", "2e", 0.191, 0.25, 0.4351], ["Sn", "2e", 0.0873, 0.25, 0.8927], ["Sn", "2e", 0.6475, 0.25, 0.1425], ["O", "2e", 0.5289, 0.25, 0.3593], ["O", "2e", 0.7942, 0.25, 0.7081], ["O", "4f", 0.1466, 0.5013, 0.7247], ["H", "2e", 0.6348, 0.25, 0.4805], ["H", "2e", 0.7042, 0.25, 0.7808]], "relaxed_in": "r²SCAN+rVV10", "starting_structure": "a measured one from the Crystallography Open Database"}, "ground_state": {"method": "r²SCAN+rVV10", "program": "our DFT code", "energy_above_hull_meV_per_atom": 30, "magnetic_order": "none"}, "notes_on_the_results": {"notes": ["Aligned by the mean electrostatic potential, HSE06's valence-band top lies 0.28 eV below r²SCAN+rVV10's, and its conduction-band bottom 0.19 eV above r²SCAN+rVV10's, whose gap is 2.19 eV with the supercell's settings. These values leave out spin–orbit coupling, which hardly changes the ground state's gap. Unless it is said below, a deep level stays put while those edges move, so its depth changes by that edge's shift.", "The formation energies and levels are from single points in our DFT code with r²SCAN+rVV10, at the same k-point, on the structures that VASP relaxed: the perfect cell's and the defect's at charges of +1, 0 and −1. The elements' energies are our DFT code's too, as the chemical potentials are. The structures, the spins and the orbitals that decide which states count are VASP's. So are r²SCAN's own gap and band edges above.", "The level (+1/0) isn't settled: at a charge of 0, the search for a trapped electron found only one that is spread over many atoms, whose depth this method can't give. At a charge of −1 the electron has a wide orbital made of the band's own states, so that electron's energy is counted from the conduction-band bottom, and moves with it from r²SCAN to HSE06.", "At a charge of +1, it has 2 Sn at 2.21 to 2.27 Å, where O had 2 Sn at 2.06 Å. At a charge of −1, it has 2 Sn at 2.32 to 2.35 Å, 2 Ba at 2.66 to 2.69 Å, 4 O at 2.75 to 2.83 Å and 1 H at 2.75 Å, where O had 2 Sn at 2.06 Å, 2 Ba at 2.71 to 2.74 Å, 4 O at 2.85 to 2.96 Å and 1 H at 2.90 Å.", "By these energies the crystal can't form from H₂ and O₂ at 1000 K and 1 bar (−0.71 eV for H and −1.10 eV for O), so, of the growths that its competing phases allow, the one that needs the least of those gases is taken, whether or not it is the best. These energies put the crystal 30 meV per atom above its competing phases of other formulas, which is within the functional's error, so it is taken as level with them, which narrows the chemical potentials' range or fixes them.", "At a charge of −1 the extra electrons spread widely from each of the search's usual starting structures that settled in PBEsol, whose conduction band lies too low. So four distorted starting structures were relaxed again at a k-point where that band lies 0.42 eV higher. The lowest structure that kept those electrons localised gave no such state back at the usual k-point, with its atoms held. A DX centre isn't ruled out.", "These further numbers aren't settled. A state at a charge of 0 isn't counted, since a carrier might trap itself more deeply. If it is counted, then by r²SCAN+rVV10's own states, at +1, 0 and −1, (+1/0) lies 0.48 eV below the conduction-band bottom, and (0/−1) lies 0.15 eV below the conduction-band bottom. A carrier in a wide orbital is counted from its band edge there, and moves with it from r²SCAN to HSE06. The energy of so spread an electron depends on the cell. At its one k-point, the perfect crystal's lowest empty level lies 0.00 eV above the conduction-band bottom.", "Whether a charge more negative than 0 is stable isn't known, since that turns on an energy that this method can't give.", "These numbers aren't settled, and are only for information. The charges that came out stable are +1 and −1. With the Fermi level at the valence-band top, the formation energy came out at 2.06 eV or less at a charge of 0 and 4.20 eV at −1. A bound isn't a run's energy, but that of the next charge with a weakly bound carrier added. Counted from the valence-band top, the runs put the level (+1/−1) at 2.34 eV.", "With the Fermi level less than 0.47 eV above the valence-band top its energy is below zero, so it would form until it had pushed the Fermi level back.", "Only the nearest neighbours are listed, so longer bonds may be left out. HSE06 often makes so wide a gap too narrow, by a few tenths of an eV or, in the widest, by over 2 eV, so levels may lie further from one edge or both than is given, and one just inside the true gap may be missed. The edges' error also passes into the formation energies of charged states, and of those with a shallow or localised carrier.", "The remaining notes are on the crystal's structure and ground state.", "The crystal's relaxation began in space group P2_1 with 18 atoms in the primitive cell, and ended within 0.03 Å of the higher symmetry of space group P2_1/m."]}, "run_times": {"this_property": ["Our DFT code, r²SCAN single point (18 atoms, 36 k-points): 29 s on 4 vCPUs (AMD EPYC).", "Our DFT code, r²SCAN single point (18 atoms, 150 k-points): 12 s on 16 vCPUs (AMD EPYC).", "Our DFT code, r²SCAN single point with band energies, 2 runs (18 atoms, 36 k-points): 11 s (bands at 47 k-points) and 18 s (bands at 93 k-points) on 16 vCPUs (AMD EPYC).", "Our DFT code, r²SCAN single point with band energies (18 atoms, 36 k-points, bands at 27 k-points): 45 s on 4 vCPUs (AMD EPYC).", "Our DFT code, HSE06 single point with band energies (18 atoms, 36 k-points, bands at 2 k-points): 88 s on 16 vCPUs (AMD EPYC).", "Our DFT code, r²SCAN single point with band energies (18 atoms, 64 k-points, bands at 4 k-points): 38 s on 4 vCPUs (Intel Xeon).", "Our DFT code, r²SCAN DFPT Γ-point phonons, permittivity and Born charges with their ground state (18 atoms, 60 k-points, further k-points of its own for the field's response): 46 s on 16 vCPUs (AMD EPYC).", "pydefect, finite-size charge corrections, 20 runs: 2 to 3 s each on 4 vCPUs, summing to 43 s.", "Our DFT code, r²SCAN+rVV10 single point, 4 runs (72 atoms, 1 k-point): from 46 s (charged cell) to 89 s (spin-polarised) on 4 vCPUs (Intel Xeon), summing to 4.5 min.", "Our DFT code, r²SCAN+rVV10 single point with band energies (18 atoms, 64 k-points, bands at 4 k-points): 72 s on 4 vCPUs (Intel Xeon).", "Its runs, timed or not, include those on the perfect crystal, and any on an element, but not those behind its hull of competing phases."]}}